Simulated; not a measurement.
{"formula": "HoAu3", "space_group": "Pmmn", "property": "relaxed structure and ground state", "method": {"name": "SCAN", "program": "VASP 6.6.1", "in_general": "The crystal is relaxed with density functional theory in VASP, a plane-wave PAW code, using SCAN, a meta-GGA functional, with spin. DFT starts from a learned potential's guess (PET-MAD or PET-OMat) where that lies near the starting structure, and from the starting structure too where the guess goes far. A few collinear magnetic orders are tried wherever a moment survives, and the relaxation keeps the starting symmetry unless such an order lowers it. All this is at 0 K, for perfectly ordered crystals, without zero-point energy, spin–orbit coupling, a Hubbard U or long-range dispersion forces. VASP gives the energies, forces and stresses, and our own optimiser moves the atoms and the cell, with the stress corrected for the finite cutoff.", "caveats": ["Holding 4f in the core can leave false steps in formation energy against La and Lu, which keep it in the valence. We haven't measured them in SCAN. A frozen 4f shell overstates the lanthanides' contraction. In our r²SCAN tests against measured cells, insulators' volumes were typically 2% too large with Pr or Nd and 1 to 2% too small with Dy to Tm, against 0.5% too large with Y, La or Lu.", "Our PAW files hold the 4f electrons of Ho in the core, as those of a trivalent ion, so its 4f moments and levels are left out unless a method treats that shell by name."]}, "notes": ["Ho is calculated as trivalent, with its 4f electrons held in the core, so their moment and levels are left out.", "Holding 4f in the core can leave false steps in formation energy against La and Lu, which keep it in the valence. We haven't measured them in SCAN. A frozen 4f shell overstates the lanthanides' contraction. In our r²SCAN tests against measured cells, insulators' volumes were typically 2% too large with Pr or Nd and 1 to 2% too small with Dy to Tm, against 0.5% too large with Y, La or Lu."], "values": {"volume_Å3_per_atom": 18.99, "density_g_per_cm3": 16.52, "formation_energy_eV_per_atom": -0.869, "band_gap_eV": 0.0, "magnetic_order_without_4f_moments": "none"}, "structure": {"origin_choice": 2, "cell": {"a": 4.973, "b": 6.048, "c": 5.052}, "sites": [["Ho", "2a", 0.25, 0.25, 0.1538], ["Au", "2b", 0.25, 0.75, 0.1634], ["Au", "4e", 0.25, -0.008, 0.6591]], "relaxed_in": "SCAN", "starting_structure": "a measured one from the Crystallography Open Database", "before_relaxation": {"space_group": "Pmmn", "origin_choice": 2, "cell": {"a": 4.966, "b": 6.06, "c": 5.086}, "sites": [["Ho", "2a", 0.25, 0.25, 0.155], ["Au", "2b", 0.25, 0.75, 0.155], ["Au", "4e", 0.25, 0, 0.655]]}}, "measured": ["Measured at an unlisted temperature: a = 4.966 Å, b = 6.060 Å and c = 5.086 Å (McMasters et al., Journal of the Less Common Metals, 1971; COD 1510499). The relaxed volume is 0.7% smaller. In the measured cell, the relaxed fractional coordinates put every atom within 0.06 Å of its measured place."], "notes_on_the_results": {"notes": ["Relaxed HoAu₃: space group Pmmn, 8 atoms in the primitive cell, 18.99 Å³ per atom, 16.52 g/cm³", "Neighbours: Ho has 12 Au at 2.95 to 3.04 Å [anticuboctahedron]. Au1 has 8 Au (2 at 2.90, 2 at 2.94 and 4 at 3.07 Å) and 4 Ho (2 at 2.96 and 2 at 3.02 Å) [anticuboctahedron]. Au2 has 8 Au at 2.90 to 3.12 Å and 4 Ho (1 at 2.95, 1 at 2.99 and 2 at 3.04 Å) [anticuboctahedron].", "Formation energy: −0.869 eV per atom, from hcp Ho (space group P6_3/mmc, with weak ferromagnetic 5d moments in SCAN) and fcc Au (space group Fm-3m).", "Magnetism: no moments. No lower state came from starting with parallel spins. Ho's 4f moment is left out, since its 4f electrons are held in the core.", "Band gap (SCAN): none, so it is a metal. The density of states at the Fermi level, averaged over about 0.1 eV, is 0.30 per eV per atom."]}, "run_times": {"this_calculation": ["VASP, SCAN single point, 3 runs (8 atoms, light settings): from 2.8 min (150 k-points) to 6.5 min (150 k-points, spin-polarised) on 4 vCPUs (Intel Xeon), summing to 12 min.", "VASP, SCAN single point (8 atoms, 300 k-points): 2.4 min on 16 vCPUs (AMD EPYC).", "The learned potential PET-OMat, finite-difference Hessian to precondition DFT's relaxation, 2 runs (8 atoms): 10 s each on 4 vCPUs (AMD EPYC).", "VASP, SCAN relaxation, 2 runs (8 atoms): 5.9 min (120 k-points, 5 steps) and 9.2 min (300 k-points, 4 steps) on 16 vCPUs (AMD EPYC).", "VASP, SCAN single point with band energies (8 atoms, 300 k-points, bands at 170 k-points): 8.2 min on 16 vCPUs (AMD EPYC).", "Together these used 7.7 vCPU-hours."]}}